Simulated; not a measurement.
{"formula": "Sr2LaNbN4", "space_group": "Pmn2_1", "property": "Bader charges", "method": {"name": "r²SCAN, with Bader's analysis of the density", "program": "our DFT code", "known_error": "In our tests on over 100 crystals, our DFT code's and VASP's mean charges of an element differed by 0.01 e in the median, and by about 0.3 e at most, in perchlorates, where our DFT code's match a calculation with all the electrons."}, "notes": ["Sites are numbered by element in the order of the structure's list, and are given only where an element's atoms differ by 0.05 e or more.", "A Bader charge is not an oxidation state: in a salt it's usually smaller, and in an alloy it also counts how the atoms share the space.", "Our own script averages the atoms' charges, and gives any maximum of the density on a bond between two like atoms of a non-metal or metalloid to those atoms.", "The remaining notes are on the crystal's structure and ground state.", "The gap in r²SCAN is typically 20 to 30% too narrow, by our tests."], "values": {"mean_charges_e": {"Sr": 1.46, "La": 1.85, "Nb": 2.24, "N": -1.75}, "charges_of_unlike_sites_e": {"N1": -1.75, "N2": -1.68, "N3": -1.79}, "mean_basin_volumes_Å3": {"Sr": 19.3, "La": 22.9, "Nb": 12.9, "N": 20.4}}, "structure": {"cell": {"a": 7.767, "b": 7.113, "c": 5.64}, "sites": [["Sr", "4b", 0.2448, 0.1664, 0], ["La", "2a", 0, 0.3614, 0.494], ["Nb", "2a", 0, 0.6736, 0.9693], ["N", "2a", 0, 0.4047, 0.0546], ["N", "2a", 0, 0.6668, 0.6284], ["N", "4b", 0.2191, 0.8053, 0.0438]], "relaxed_in": "r²SCAN", "starting_structure": "a calculated one from the Alexandria database"}, "ground_state": {"method": "r²SCAN", "program": "our DFT code", "energy_above_hull_meV_per_atom": 21, "magnetic_order": "none"}, "run_times": {"this_property": ["Our DFT code, r²SCAN single point with Bader charges (16 atoms, 120 k-points): 43 s on 4 vCPUs (AMD EPYC)."]}}